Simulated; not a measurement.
{"formula": "TiNi4Pt", "space_group": "P6/mmm", "property": "orbital make-up of the electronic states", "method": {"name": "r²SCAN, with Löwdin's projections of the states", "program": "our DFT code", "known_error": "In our tests on 61 crystals, our DFT code and VASP agreed within 0.05 eV on a centre and 1 point on a share nine times in ten, but another choice of orbitals often changes a share by 10 to 60% of itself, and typically moves a centre by 0.1 eV, or by 0.3 for an early metal's d and 0.7 for a metal's p."}, "notes": ["Our DFT code projects the states on free atoms' orbitals, made orthogonal by Löwdin's method, and our own script averages over energy, so counts and shares are approximate.", "A shell's centre is the mean energy of the middle 80% of its filled states, over all its element's atoms, and its marks are the means around their 10% and 90% points. Its count includes its share of the bonds, so a formally empty shell has one too.", "Energies are from the Fermi level, and states are counted down to −12 eV, or −17 for Ti 3d. A shell may have gaps between its marks, so its centre is a mean and needn't be a level. Weight in a distant band can pull a mark far out, and the centre too.", "Densities of states are of both spins, and are converged to about 5%, except beside narrow peaks and in dips. Those at the Fermi level are averaged over about 0.1 eV, so beside a steep edge they take in its tail.", "The rest of the states lies in shells that aren't named, such as most elements' outer s, or in no orbital, as between the atoms. Most metals' empty p shells aren't projected on, so their neighbours' counts and shares take in part of that weight.", "These states are calculated without spin–orbit coupling, which would split Pt 5d."], "caution": "The crystal's structure or ground state is in some doubt; see the notes after the results.", "structure": {"cell": {"a": 4.055, "c": 5.085}, "sites": [["Ti", "1a", 0, 0, 0], ["Ni", "4h", "1/3", "2/3", 0.2529], ["Pt", "1b", 0, 0, 0.5]], "relaxed_in": "r²SCAN", "starting_structure": "a calculated one from the Alexandria database"}, "values": {"filled_shells": {"Ti 3d": {"electrons_per_atom": 2.9, "centre_eV": -2.68, "lower_mark_eV": -5.4, "upper_mark_eV": -0.6}, "Ni 3d": {"electrons_per_atom": 8.8, "centre_eV": -2.03, "lower_mark_eV": -4.0, "upper_mark_eV": -0.6}, "Pt 5d": {"electrons_per_atom": 9.0, "centre_eV": -4.28, "lower_mark_eV": -5.8, "upper_mark_eV": -1.5}}, "states_at_the_fermi_level_per_eV_per_atom": 0.6, "mean_states_per_eV_per_atom_in_ranges_from_the_fermi_level": {"−1.5 to 0 eV": 1.65, "−0.3 to 0 eV": 0.92, "0 to 0.3 eV": 0.56, "0 to 1.5 eV": 0.75}, "shares_at_the_fermi_level_percent": {"Ni 3d": 81, "Pt 5d": 6, "Ti 3d": 4, "the rest": 8}, "states_at_the_fermi_level_per_eV_per_atom_of_its_element": {"Ti 3d": 0.13, "Ni 3d": 0.74, "Pt 5d": 0.23}}, "ground_state": {"method": "r²SCAN", "program": "our DFT code", "energy_above_hull_meV_per_atom": 100, "magnetic_order": "antiferromagnetic", "kind_of_order_is_decided_in_this_method": false}, "notes_on_the_results": {"notes": ["Within 1.5 eV of the Fermi level the density of states, per eV and atom and averaged over about 0.1 eV, is highest (2.29) at the lower end of that range. Within 1.5 eV of the Fermi level it is lowest (0.52) at +0.40 eV.", "The remaining notes are on the crystal's structure and ground state.", "The magnetic order is undecided, since the lowest states are too close to rank with confidence. DFT often gives a metal weak moments that the real one lacks, so this one's may not be real."]}, "run_times": {"this_property": ["Our DFT code, r²SCAN single point with density of states (6 atoms, 700 k-points, 4,693-point k-mesh for the density of states, spin-polarised): 44 s on 16 vCPUs (Intel Xeon)."]}}